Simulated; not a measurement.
{"formula": "NbS3", "space_group": "P2_1/m", "property": "orbital make-up of the electronic states", "method": {"name": "r²SCAN+rVV10, with Löwdin's projections of the states", "program": "our DFT code", "known_error": "In our tests on 61 crystals, our DFT code and VASP agreed within 0.05 eV on a centre and 1 point on a share nine times in ten, but another choice of orbitals often changes a share by 10 to 60% of itself, and typically moves a centre by 0.1 eV, or by 0.3 for an early metal's d and 0.7 for a metal's p."}, "notes": ["Our DFT code projects the states on free atoms' orbitals, made orthogonal by Löwdin's method, and our own script averages over energy, so counts and shares are approximate.", "A shell's centre is the mean energy of the middle 80% of its filled states, over all its element's atoms, and its marks are the means around their 10% and 90% points. Its count includes its share of the bonds, so a formally empty shell has one too.", "Energies are from the Fermi level, and states are counted down to −17 eV. A shell may have gaps between its marks, so its centre is a mean and needn't be a level. Weight in a distant band can pull a mark far out, and the centre too.", "Densities of states are of both spins, and are converged to about 5%, except beside narrow peaks and in dips. Those at the Fermi level are averaged over about 0.1 eV, so beside a steep edge they take in its tail.", "The rest of the states lies in shells that aren't named, such as most elements' outer s, or in no orbital, as between the atoms. Most metals' empty p shells aren't projected on, so their neighbours' counts and shares take in part of that weight.", "The remaining notes are on the crystal's structure and ground state.", "A crystal with this formula and space group has been made, but this one began from another, predicted structure, and needn't have the same arrangement of atoms."], "structure": {"cell": {"a": 4.901, "b": 3.35, "c": 8.937, "beta": 97.89}, "sites": [["Nb", "2e", 0.2085, 0.25, 0.3354], ["S", "2e", 0.0709, 0.25, 0.8287], ["S", "2e", 0.5957, 0.25, 0.8299], ["S", "2e", 0.7378, 0.25, 0.451]], "relaxed_in": "r²SCAN+rVV10", "starting_structure": "a calculated one from the Alexandria database"}, "values": {"filled_shells": {"Nb 4d": {"electrons_per_atom": 3.9, "centre_eV": null, "lower_mark_eV": null, "upper_mark_eV": -1.6}, "S 3p": {"electrons_per_atom": 4.3, "centre_eV": -4.32, "lower_mark_eV": -7.1, "upper_mark_eV": -2.0}}, "states_at_the_fermi_level_per_eV_per_atom": 0.29, "mean_states_per_eV_per_atom_in_ranges_from_the_fermi_level": {"−1.5 to 0 eV": 0.18, "−0.3 to 0 eV": 0.25, "0 to 0.3 eV": 0.32, "0 to 1.5 eV": 0.54}, "shares_at_the_fermi_level_percent": {"S 3p": 47, "Nb 4d": 46, "the rest": 7}, "states_at_the_fermi_level_per_eV_per_atom_of_its_element": {"Nb 4d": 0.53, "S 3p": 0.18}}, "ground_state": {"method": "r²SCAN+rVV10", "program": "our DFT code", "energy_above_hull_meV_per_atom": 49, "magnetic_order": "none"}, "notes_on_the_results": {"notes": ["Part of Nb 4d lies far down, among the s bands, which pull its lower mark down to −11.2 eV, and can pull its centre too, which comes out at −4.58 eV, so neither is given as a value.", "Within 1.5 eV of the Fermi level the density of states, per eV and atom and averaged over about 0.1 eV, is highest (0.92) at +1.05 eV. Within 1.5 eV of the Fermi level it is lowest (0.066) at −1.30 eV.", "The remaining notes are on the crystal's structure and ground state.", "The crystal lies 49 meV per atom above another structure of this formula, one from the Materials Project in space group P2_1/m too but with its atoms arranged differently."]}, "run_times": {"this_property": ["Our DFT code, r²SCAN+rVV10 single point with density of states (8 atoms, 352 k-points, 2,240-point k-mesh for the density of states): 21 s on 16 vCPUs (AMD EPYC)."]}}